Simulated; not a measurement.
{"material": "NiAl(110) on C-ended MoC(0001) (tungsten carbide structure)", "family": "metal films on conducting carbides and nitrides", "design": {"metal": "NiAl(110)", "substrate": "MoC(0001):C"}, "interface": "NiAl(110) on C-ended MoC(0001) (tungsten carbide structure)", "metal_structure": "caesium chloride", "model": "A clean film on a clean face, at 0 K. It is strained to a common cell with at least six of its atoms to a layer, and never to a smaller one or a multiple of that, even where the two lattices match, so it usually meets the face at many different sites. The work of adhesion is the work to part them, or twice the metal's surface energy if that is less. The contact angle follows from it by the Young–Dupré equation.", "method": "r²SCAN+rVV10 with PAW at 450 eV, in the DFT code. The learned potential PET-MAD searched for the face's reconstruction and the film's placing, and DFT relaxed the lowest that it found, with the ceramic's lower half held and the film's outer layers rigid. There is no dipole correction. Each material's crystal and surface energy, and an insulator's band edges, were calculated once beforehand, and aren't among this design's timed runs.", "check_against_measurements": {"summary": "The work of adhesion was compared with published wetting, mostly read at second hand (Samsonov 1980, Xiao 1996, Nicholas 1998, Frage 2002, and others). Nearly all is of liquid drops, whose works were divided by 0.78, the median ratio of the liquids' measured tensions to the calculated surface energies. Only six pairs on these crystals were scored, too few for a verdict. Changes between Ag, Cu, Co and Ni on TiN were 0.89 J/m² off, against 1.68 for predicting none. The one change of substrate was 2.7 J/m² off, against a single doubtful angle for Co on ZrN, so the least change is supported only for a change of metal. On TiN and TiC, Ag, Cu, Co and Sn came out 0.5 to 1.2 J/m² too high. Pairs that reacted in the laboratory or were disputed were left out, though some are allowed here, such as Co on TiC. The angle was not scored, and the height is unchecked. Those six are all on the rock salt structure. Two that were found later, Cu on Mo₂C and Ag on Ti₂SnC, were missed by 0.1 and 0.2 J/m². The second was calculated to wet fully, so its value is just twice silver's surface energy. The other structures are unchecked, as are films of Sb, Bi and compounds.", "properties": {"work of adhesion": {"bar": "missed, with an error in a change of 1.30 J/m² where at most 0.45 was allowed, on 4 independent changes where 8 were needed", "least_change_taken_as_resolved": "1.5 J/m²"}}}, "warnings": ["This face's ending names its highest atoms, or an ionic crystal's highest cation, which needn't make up its whole outer plane.", "The film is perfectly ordered, and none of its elements is let gather at a face. Its contact angle is only formal."], "work_of_adhesion_J_per_m2": 4.0, "work_to_part_J_per_m2": 5.03, "work_to_part_before_sides_relax_J_per_m2": 6.4, "work_to_part_by_PET_MAD_J_per_m2": 5.04, "given_back_as_sides_relax_J_per_m2": {"film": 0.5, "ceramic": 0.87}, "contact_angle_degrees": 0, "metal_surface_energy_J_per_m2": 2.0, "ceramic_surface_energy_mean_of_both_faces_J_per_m2": 5.04, "first_layer_above_highest_ceramic_atom_angstrom": 1.35, "first_layer_to_nearest_ceramic_atom": {"Al–Mo": {"least_angstrom": 2.65, "mean_angstrom": 2.88, "film_atoms": 7, "film_atoms_near_the_least": 6, "near_means_within_angstrom": 0.35}, "Al–C": {"least_angstrom": 1.89, "mean_angstrom": 1.98, "film_atoms": 7, "film_atoms_near_the_least": 7, "near_means_within_angstrom": 0.35}, "Ni–Mo": {"least_angstrom": 2.66, "mean_angstrom": 2.89, "film_atoms": 7, "film_atoms_near_the_least": 6, "near_means_within_angstrom": 0.35}, "Ni–C": {"least_angstrom": 1.89, "mean_angstrom": 1.93, "film_atoms": 7, "film_atoms_near_the_least": 7, "near_means_within_angstrom": 0.35}}, "in_the_top_angstrom_of_a_cell_of_the_bare_face": "1 C", "area_angstrom2": 80.4, "film_principal_strains": [0.0303, -0.0338], "angle_as_laid_between_film_shortest_in_plane_bond_and_face_shortest_repeat_degrees": 17.5, "k_mesh": [5, 2, 1], "crystals": ["MoC is indexed in P-6m2, with a = 2.906 Å, c = 2.815 Å, as DFT relaxed it. It started from the Materials Project's entry mp-2305, which PET-MAD relaxed first.", "NiAl is indexed in Pm-3m, with a = 2.857 Å, as DFT relaxed it. It started from the Crystallography Open Database's entry 9008802, which PET-MAD relaxed first."], "structure_relaxed_by_PET_MAD": {"cell_angstrom": [[0.0, 5.033, 0.0], [-15.983, -2.517, 0.0], [0.0, 0.0, 25.469]], "elements": ["Mo", "Mo", "Mo", "Mo", "Mo", "Mo", "Mo", "Mo", "Mo", "Mo", "Mo", "C", "C", "C", "C", "C", "C", "C", "C", "C", "C", "C", "Mo", "Mo", "Mo", "Mo", "Mo", "Mo", "Mo", "Mo", "Mo", "Mo", "Mo", "C", "C", "C", "C", "C", "C", "C", "C", "C", "C", "C", "Mo", "Mo", "Mo", "Mo", "Mo", "Mo", "Mo", "Mo", "Mo", "Mo", "Mo", "C", "C", "C", "C", "C", "C", "C", "C", "C", "C", "C", "Al", "Al", "Al", "Al", "Al", "Al", "Al", "Ni", "Ni", "Ni", "Ni", "Ni", "Ni", "Ni", "Al", "Al", "Al", "Al", "Al", "Al", "Al", "Ni", "Ni", "Ni", "Ni", "Ni", "Ni", "Ni", "Al", "Al", "Al", "Al", "Al", "Al", "Al", "Ni", "Ni", "Ni", "Ni", "Ni", "Ni", "Ni", "Al", "Al", "Al", "Al", "Al", "Al", "Al", "Ni", "Ni", "Ni", "Ni", "Ni", "Ni", "Ni"], "positions_angstrom": [[-14.53, 0.0, 5.5], [-11.624, 0.0, 5.5], [-13.077, 2.517, 5.5], [-8.718, 0.0, 5.5], [-10.171, 2.517, 5.5], [-5.812, 0.0, 5.5], [-7.265, 2.517, 5.5], [-2.906, 0.0, 5.5], [-4.359, 2.517, 5.5], [-15.983, -2.516, 5.5], [-1.453, 2.517, 5.5], [-14.53, 1.678, 6.826], [-11.624, 1.678, 6.826], [-13.077, -0.839, 6.826], [-8.718, 1.678, 6.826], [-10.171, -0.839, 6.826], [-5.812, 1.678, 6.826], [-7.265, -0.839, 6.826], [-2.906, 1.678, 6.826], [-4.359, 4.194, 6.826], [0.0, 1.678, 6.826], [-1.453, 4.194, 6.826], [-14.53, 0.0, 8.279], [-11.624, 0.0, 8.279], [-13.077, 2.517, 8.279], [-8.718, 0.0, 8.279], [-10.171, 2.517, 8.279], [-5.812, 0.0, 8.279], [-7.265, 2.517, 8.279], [-2.906, 0.0, 8.279], [-4.359, 2.517, 8.279], [0.0, 0.0, 8.279], [-1.453, 2.517, 8.279], [-14.531, 1.676, 9.699], [-11.632, 1.676, 9.645], [-13.086, -0.824, 9.668], [-8.714, 1.674, 9.646], [-10.161, -0.837, 9.651], [-5.829, 1.671, 9.67], [-7.263, -0.829, 9.684], [-2.906, 1.673, 9.657], [-4.363, 4.19, 9.654], [0.013, 1.681, 9.689], [-1.436, 4.196, 9.664], [-14.512, 0.02, 11.169], [-11.602, 0.004, 11.109], [-13.064, 2.537, 11.126], [-8.721, -0.005, 11.131], [-10.187, 2.512, 11.068], [-5.829, 0.004, 11.163], [-7.265, 2.537, 11.138], [-2.909, -0.033, 11.12], [-4.373, 2.489, 11.099], [-15.983, 2.526, 11.177], [-1.471, 2.507, 11.132], [-14.434, 1.765, 12.521], [-11.622, 1.673, 12.414], [-13.01, -0.81, 12.38], [-8.781, 1.716, 12.283], [-10.145, -0.927, 12.418], [-5.811, 1.691, 12.467], [-7.285, -0.78, 12.474], [-2.991, 1.654, 12.402], [-4.363, 4.091, 12.324], [-16.03, -0.823, 12.423], [-1.46, 4.173, 12.389], [-6.441, 3.044, 13.875], [-3.947, 5.249, 13.817], [-8.559, 6.436, 14.151], [-13.023, 2.652, 13.767], [-11.168, 5.1, 13.78], [-15.785, 0.842, 13.628], [-17.696, 4.181, 13.889], [-6.344, 5.471, 13.876], [-4.13, 2.658, 13.741], [-8.692, 4.149, 13.834], [-13.559, 5.139, 13.951], [-10.518, 2.571, 13.67], [-15.459, 3.249, 13.973], [-17.795, 1.729, 14.241], [-7.51, 4.758, 15.962], [-5.214, 6.541, 15.899], [-9.776, 3.042, 15.94], [-14.384, 4.316, 15.963], [-12.105, 1.227, 15.965], [-16.602, 2.6, 16.014], [-18.972, 0.733, 15.971], [-5.221, 4.023, 15.826], [-18.911, 3.275, 15.958], [-7.458, 2.277, 15.987], [-12.053, 3.763, 15.789], [-9.859, 5.526, 15.914], [-14.362, 1.806, 15.842], [-16.646, 5.108, 15.925], [-6.365, 3.137, 17.948], [-4.082, 4.935, 17.948], [-8.648, 6.373, 17.948], [-13.215, 2.778, 17.948], [-10.932, 4.575, 17.948], [-15.498, 0.98, 17.948], [-17.781, 4.216, 17.948], [-6.365, 5.654, 17.948], [-4.082, 2.418, 17.948], [-8.648, 3.856, 17.948], [-13.215, 5.294, 17.948], [-10.932, 2.058, 17.948], [-15.498, 3.497, 17.948], [-17.781, 1.699, 17.948], [-7.507, 4.755, 19.969], [-5.224, 6.553, 19.969], [-9.79, 2.957, 19.969], [-14.356, 4.395, 19.969], [-12.073, 1.16, 19.969], [-16.64, 2.598, 19.969], [-18.923, 0.8, 19.969], [-5.223, 4.036, 19.969], [-18.923, 3.317, 19.969], [-7.507, 2.238, 19.969], [-12.073, 3.676, 19.969], [-9.79, 5.474, 19.969], [-14.356, 1.879, 19.969], [-16.64, 5.114, 19.969]]}, "structure_relaxed_by_DFT": {"cell_angstrom": [[0.0, 5.033, 0.0], [-15.983, -2.517, 0.0], [0.0, 0.0, 25.469]], "elements": ["Mo", "Mo", "Mo", "Mo", "Mo", "Mo", "Mo", "Mo", "Mo", "Mo", "Mo", "C", "C", "C", "C", "C", "C", "C", "C", "C", "C", "C", "Mo", "Mo", "Mo", "Mo", "Mo", "Mo", "Mo", "Mo", "Mo", "Mo", "Mo", "C", "C", "C", "C", "C", "C", "C", "C", "C", "C", "C", "Mo", "Mo", "Mo", "Mo", "Mo", "Mo", "Mo", "Mo", "Mo", "Mo", "Mo", "C", "C", "C", "C", "C", "C", "C", "C", "C", "C", "C", "Al", "Al", "Al", "Al", "Al", "Al", "Al", "Ni", "Ni", "Ni", "Ni", "Ni", "Ni", "Ni", "Al", "Al", "Al", "Al", "Al", "Al", "Al", "Ni", "Ni", "Ni", "Ni", "Ni", "Ni", "Ni", "Al", "Al", "Al", "Al", "Al", "Al", "Al", "Ni", "Ni", "Ni", "Ni", "Ni", "Ni", "Ni", "Al", "Al", "Al", "Al", "Al", "Al", "Al", "Ni", "Ni", "Ni", "Ni", "Ni", "Ni", "Ni"], "positions_angstrom": [[-14.53, 0.0, 5.5], [-11.624, 0.0, 5.5], [-13.077, 2.517, 5.5], [-8.718, 0.0, 5.5], [-10.171, 2.517, 5.5], [-5.812, 0.0, 5.5], [-7.265, 2.517, 5.5], [-2.906, 0.0, 5.5], [-4.359, 2.517, 5.5], [-15.983, -2.516, 5.5], [-1.453, 2.517, 5.5], [-14.53, 1.678, 6.826], [-11.624, 1.678, 6.826], [-13.077, -0.839, 6.826], [-8.718, 1.678, 6.826], [-10.171, -0.839, 6.826], [-5.812, 1.678, 6.826], [-7.265, -0.839, 6.826], [-2.906, 1.678, 6.826], [-4.359, 4.194, 6.826], [0.0, 1.678, 6.826], [-1.453, 4.194, 6.826], [-14.53, 0.0, 8.279], [-11.624, 0.0, 8.279], [-13.077, 2.517, 8.279], [-8.718, 0.0, 8.279], [-10.171, 2.517, 8.279], [-5.812, 0.0, 8.279], [-7.265, 2.517, 8.279], [-2.906, 0.0, 8.279], [-4.359, 2.517, 8.279], [0.0, 0.0, 8.279], [-1.453, 2.517, 8.279], [-14.526, 1.676, 9.659], [-11.636, 1.676, 9.624], [-13.085, -0.828, 9.65], [-8.714, 1.679, 9.635], [-10.167, -0.833, 9.635], [-5.821, 1.674, 9.649], [-7.262, -0.831, 9.658], [-2.903, 1.677, 9.642], [-4.357, 4.197, 9.648], [0.009, 1.679, 9.66], [-1.443, 4.198, 9.661], [-14.51, 0.011, 11.144], [-11.61, 0.0, 11.091], [-13.071, 2.522, 11.095], [-8.723, 0.0, 11.126], [-10.195, 2.518, 11.052], [-5.824, 0.006, 11.14], [-7.274, 2.535, 11.122], [-2.895, -0.021, 11.128], [-4.371, 2.499, 11.085], [-15.958, 2.533, 11.137], [-1.468, 2.502, 11.112], [-14.426, 1.734, 12.497], [-11.616, 1.68, 12.362], [-13.018, -0.812, 12.363], [-8.79, 1.729, 12.281], [-10.148, -0.934, 12.388], [-5.84, 1.654, 12.418], [-7.289, -0.806, 12.428], [-2.995, 1.691, 12.398], [-4.343, 4.084, 12.327], [-16.03, -0.836, 12.41], [-1.433, 4.162, 12.364], [-6.409, 3.015, 13.825], [-3.987, 5.326, 13.775], [-8.555, 6.379, 14.116], [-13.033, 2.669, 13.738], [-11.186, 5.091, 13.736], [-15.821, 0.863, 13.585], [-17.694, 4.162, 13.864], [-6.36, 5.448, 13.844], [-4.073, 2.736, 13.769], [-8.68, 4.069, 13.797], [-13.585, 5.174, 13.917], [-10.56, 2.536, 13.685], [-15.452, 3.26, 13.964], [-17.863, 1.744, 14.193], [-7.506, 4.735, 15.932], [-5.213, 6.546, 15.863], [-9.772, 3.023, 15.92], [-14.368, 4.296, 15.938], [-12.098, 1.256, 15.912], [-16.615, 2.577, 15.968], [-18.963, 0.73, 15.952], [-5.227, 4.028, 15.794], [-18.91, 3.267, 15.941], [-7.472, 2.256, 15.96], [-12.029, 3.797, 15.72], [-9.853, 5.508, 15.896], [-14.382, 1.78, 15.801], [-16.628, 5.091, 15.865], [-6.361, 3.127, 17.907], [-4.078, 4.924, 17.907], [-8.644, 6.363, 17.907], [-13.211, 2.767, 17.907], [-10.927, 4.565, 17.907], [-15.494, 0.97, 17.907], [-17.777, 4.205, 17.907], [-6.361, 5.644, 17.907], [-4.078, 2.408, 17.907], [-8.644, 3.846, 17.907], [-13.211, 5.284, 17.907], [-10.927, 2.048, 17.907], [-15.494, 3.486, 17.907], [-17.777, 1.689, 17.907], [-7.502, 4.745, 19.927], [-5.219, 6.542, 19.927], [-9.786, 2.947, 19.927], [-14.352, 4.385, 19.927], [-12.069, 1.15, 19.927], [-16.636, 2.588, 19.927], [-18.919, 0.79, 19.927], [-5.219, 4.026, 19.927], [-18.919, 3.307, 19.927], [-7.502, 2.228, 19.927], [-12.069, 3.666, 19.927], [-9.786, 5.464, 19.927], [-14.352, 1.869, 19.927], [-16.636, 5.104, 19.927]]}, "work_of_adhesion_is_capped": "The calculated work to part is larger than the metal's own work of cohesion, so the work of adhesion is the latter. The work to part is the interface's, and a margin of under about 0.1 J/m² doesn't settle which would break first.", "notes_on_the_results": {"warnings": ["The ceramic's top, from which the height is taken, is at its highest C, and 0.27 Å above the bare face's. Of the atoms in its outer 1 Å, 9 of 11 C have risen by 0.13 to 0.27 Å. The rest have kept their heights within 0.1 Å."]}, "run_times": ["search of a film's placings with PET-MAD (122 atoms): 135 s on 16 vCPUs (AMD EPYC).", "r²SCAN+rVV10 relaxation of a slab, 5 runs (56 to 122 atoms): 58 to 531 s each on 16 vCPUs (AMD EPYC, Intel Xeon)."]}